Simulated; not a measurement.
{"formula": "MgPd12Ga3", "space_group": "P4/mmm", "property": "relaxed structure and formation energy", "method": {"name": "r²SCAN", "program": "dft", "known_error": "On alloys and other crystals with few anions or none in our tests, it missed measured formation enthalpies by 0.05 eV per atom and volumes by 1.5% on average. Its competing phases and elements may have used any of our builds. Put on one zero, their energies agreed within 0.13 meV per atom in nine of ten, but about one magnetic run in fifty ended in another state."}, "notes": ["A learned potential took the relaxation's first steps, and DFT finished it. No distortion of lower symmetry was looked for, except any that an order of spins or orbitals brings, so the crystal may be unstable against one.", "The hull is built from a list of measured and predicted phases of these elements, in the same method. Most of those were relaxed by a learned potential and then loosely by DFT, which in a few left the potential's cell as it was.", "In our tests the cohesive energies of 22 transition metals missed by 0.4 eV per atom on average, and a compound carries its elements' errors in proportion.", "The states at the Fermi level are averaged over about 0.1 eV.", "A label such as Pd1 counts that element's sites, in the structure's order.", "The formation energy is relative to hcp Mg, fcc Pd (ferromagnetic in r²SCAN, unlike the real metal; the moments lower that metal by about 10 meV per Pd atom) and α-Ga.", "Our list of phases has no other structure of this formula, so none was compared."], "structure": {"cell": {"a": 3.909, "c": 15.48}, "sites": [["Mg", "1a", 0, 0, 0], ["Pd", "1c", 0.5, 0.5, 0], ["Pd", "1d", 0.5, 0.5, 0.5], ["Pd", "2h", 0.5, 0.5, 0.252], ["Pd", "4i", 0, 0.5, 0.1291], ["Pd", "4i", 0, 0.5, 0.3758], ["Ga", "1b", 0, 0, 0.5], ["Ga", "2g", 0, 0, 0.252]], "relaxed_in": "r²SCAN", "before_relaxation": {"source": "a calculated one from the Alexandria database", "space_group": "P4/mmm", "cell": {"a": 3.946, "c": 15.634}, "sites": [["Mg", "1a", 0, 0, 0], ["Pd", "1c", 0.5, 0.5, 0], ["Pd", "1d", 0.5, 0.5, 0.5], ["Pd", "2h", 0.5, 0.5, 0.2519], ["Pd", "4i", 0, 0.5, 0.1285], ["Pd", "4i", 0, 0.5, 0.3757], ["Ga", "1b", 0, 0, 0.5], ["Ga", "2g", 0, 0, 0.2511]]}}, "values": {"formation_energy_eV_per_atom": -0.449, "energy_above_hull_meV_per_atom": 51, "cohesive_energy_eV_per_atom": 4.16, "band_gap_eV": 0.0, "states_at_fermi_level_per_eV_per_atom": 0.85, "unenhanced_sommerfeld_coefficient_mJ_per_K2_per_mol_of_atoms": 2.01, "density_g_per_cm3": 10.6, "volume_Å3_per_atom": 14.79, "magnetic_order": "none", "dimensions_of_bonding": 3, "is_polar": false, "nearest_neighbours_Å": {"Pd–Ga": 2.73, "Pd–Pd": 2.73, "Mg–Pd": 2.76}, "neighbours": {"Mg": "12 Pd (4 at 2.76 and 8 at 2.80 Å) [cuboctahedron]", "Pd1": "4 Mg at 2.76 Å and 8 Pd at 2.80 Å [cuboctahedron]", "Pd2, Pd3 and Pd5": "8 Pd at 2.73 to 2.76 Å and 4 Ga at 2.74 to 2.76 Å [cuboctahedron]", "Pd4": "2 Ga at 2.73 Å, 8 Pd (2 at 2.73, 4 at 2.76 and 2 at 2.80 Å) and 2 Mg at 2.80 Å [cuboctahedron]", "Ga1 and Ga2": "12 Pd at 2.73 to 2.76 Å [cuboctahedron]"}, "shortest_distances_of_other_pairs_Å": {"Ga–Ga": 3.84, "Mg–Ga": 3.9, "Mg–Mg": 3.91}, "lowest_mixture_of_other_formulas": [{"formula": "Pd13Ga5", "space_group": "C2/m", "share_of_atoms": 0.651, "formation_energy_eV_per_atom": -0.558, "structure_is_from": "the Materials Project"}, {"formula": "MgPd5", "space_group": "Cmmm", "share_of_atoms": 0.296, "formation_energy_eV_per_atom": -0.334, "structure_is_from": "Alexandria"}, {"formula": "Mg2Pd5Ga", "space_group": "Pbam", "share_of_atoms": 0.053, "formation_energy_eV_per_atom": -0.704, "structure_is_from": "Alexandria"}], "energy_above_that_mixture_meV_per_atom": 51}, "notes_on_the_results": {"notes": ["No lower state came from starting with parallel or opposed spins."]}, "run_times": {"relaxation_and_ground_state": ["The learned potential PET-MAD, first guess at the structure, which DFT may not use (16 atoms): 11 s on 4 vCPUs (AMD EPYC).", "r²SCAN single point, 2 runs (16 atoms): 17 s (243 k-points, light settings) and 24 s (32 k-points, spin-polarised) on 4 vCPUs (Intel Xeon).", "r²SCAN single point, 13 runs (16 atoms): from 7 s (243 k-points, spin-polarised, light settings) to 45 s (864 k-points) on 16 vCPUs, summing to 4.6 min.", "r²SCAN relaxation (16 atoms, 196 k-points, 4 steps): 7 s on 16 vCPUs (AMD EPYC).", "r²SCAN single point with band energies (16 atoms, 196 k-points, bands at 111 k-points): 31 s on 16 vCPUs (Intel Xeon).", "Together these used 87 vCPU-minutes."]}}